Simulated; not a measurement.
{"formula": "BaSn2", "space_group": "I4_1/amd", "property": "Mössbauer parameters", "of": {"nucleus": "119Sn"}, "method": {"name": "r²SCAN", "program": "dft", "known_error": "In our tests its isomer shifts missed 27 measured ones by 0.12 mm/s on average, and its splittings were typically a quarter off, and too large for tin(II)."}, "notes": ["The parameters are for atoms at rest. Velocities are for the γ ray of 23.87 keV. The splitting has the sign of eQVzz, for the excited level's tabulated quadrupole moment Q of −132 mb (Stone, IAEA, INDC(NDS)-0833, 2021).", "The isomer shift is against CaSnO₃ or SnO₂, from the density at the nucleus by a straight line that is fitted to the measured shifts of 27 sites. How well it ranks similar crystals hasn't been tested.", "Spin–orbit coupling is left out, which can move the gradients at and beside Sn. In our tests it moved some heavy elements' by next to nothing, and Bi's in Bi₂Se₃ by over half."], "values": {"sites": {"Sn": {"isomer_shift_mm_per_s": 2.19, "quadrupole_splitting_mm_per_s": 1.42, "Vzz_1e21_V_per_m2": -15.8, "asymmetry": 0.72, "Vzz_axis": "at right angles to c"}}}, "structure": {"origin_choice": 2, "cell": {"a": 5.15, "c": 16.502}, "sites": [["Ba", "4a", 0, 0.75, 0.125], ["Sn", "8e", 0, 0.25, 0.2903]], "relaxed_in": "r²SCAN", "starting_structure": "a guess, made by putting other elements into another crystal's structure, and relaxing or resizing it with learned potentials"}, "ground_state": {"method": "r²SCAN", "program": "dft", "energy_above_hull_meV_per_atom": 68, "magnetic_order": "none"}, "notes_on_the_results": {"notes": ["By Löwdin's projections, Sn's valence shell holds 1.41 s and 2.78 p electrons, of which the p orbital along the axis of Vzz holds 1.12 electrons, and the two across it 0.83 each on average. These counts move charge from anions to cations, so they compare only between sites with like neighbours, and to about 0.03 electron. In our tests such counts followed large changes of a gradient, but not always those of about 10%. In a few test crystals an s electron was worth about +3.6 mm/s of shift, and a p electron −0.4.", "The remaining notes are on the crystal's structure and ground state.", "The crystal lies 68 meV per atom above another structure of this formula, a measured one (COD 8102994) in space group P-3m1."]}, "run_times": {"this_property": ["r²SCAN single point with electric field gradients (6 atoms, 1,944 k-points): 16 s on 16 vCPUs (Intel Xeon).", "r²SCAN single point with electric field gradients (6 atoms, 972 k-points): 24 s on 4 vCPUs (Intel Xeon).", "r²SCAN single point (6 atoms, 392 k-points): 9 s on 4 vCPUs (Intel Xeon).", "Together these used 6.5 vCPU-minutes."]}}